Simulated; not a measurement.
{"formula": "C12H4F6", "space_group": "C2/c", "property": "refractive index and optical absorption", "method": {"name": "r²SCAN+rVV10 by independent particles, moved to HSE06's gap, without excitons, local fields, phonons or spin–orbit coupling", "program": "dft", "known_error": "In our tests on three crystals of molecules or rare-gas atoms the refractive index was 6 to 9% too high, partly because their relaxed cells are denser than the measured ones."}, "notes": ["Local fields, which are strong in a molecule or a molecular ion, would lower the index most along its bonds, and can halve the birefringence.", "The onsets rest on HSE06's gap, which is too narrow in such crystals, and leave out excitons, which lower a real edge and so take back much of that error, or reverse it. In our two tests, that gap lay 0.3 and 0.4 eV above the measured edge of absorption.", "Coordinates of k are in the reciprocal axes of the conventional cell.", "The remaining notes are on the crystal's structure and ground state.", "In a crystal of molecules, the gap in r²SCAN+rVV10 was typically 35 to 45% narrower than by G₀W₀ in our tests."], "structure": {"cell": {"a": 12.866, "b": 6.195, "c": 11.979, "beta": 110.64}, "sites": [["C", "8f", 0.0364, 0.0307, 0.2145], ["C", "8f", 0.0368, 0.197, 0.1362], ["C", "8f", 0.1014, 0.1977, 0.0654], ["C", "8f", 0.1082, 0.1405, 0.7184], ["C", "8f", 0.1678, 0.0187, 0.0729], ["C", "8f", 0.1744, 0.1524, 0.6494], ["H", "8f", 0.097, 0.328, 0.0039], ["H", "8f", 0.2281, 0.2893, 0.6545], ["F", "8f", 0.0332, 0.3623, 0.3744], ["F", "8f", 0.1131, 0.3032, 0.7934], ["F", "8f", 0.2276, 0.0086, 0.0011]], "relaxed_in": "r²SCAN+rVV10", "starting_structure": "a measured one from the Crystallography Open Database"}, "values": {"refractive_index_at_long_wavelengths": 1.76, "electronic_permittivity": 3.1, "refractive_index_at_589_nm": 1.81, "refractive_index_at_589_nm_by_polarisation": {"at 54° from a": 1.57, "along b": 1.82, "at 33° from c": 2.01}, "birefringence_at_long_wavelengths": 0.389, "birefringence_at_589_nm": 0.439, "abbe_number": 22, "onset_of_direct_absorption_at_1_per_μm_eV": 4.86, "onset_above_band_gap_eV": 0.04, "onset_of_direct_absorption_at_10_per_μm_eV": 4.86, "direct_absorption_at_589_nm_per_μm": 0, "efficiency_of_an_ideal_solar_cell_0.5_μm_thick_by_direct_absorption_percent": 0.0}, "ground_state": {"method": "r²SCAN+rVV10", "program": "dft", "energy_above_hull_meV_per_atom": 293, "magnetic_order": "none"}, "notes_on_the_results": {"notes": ["Every transition is moved up by 0.77 eV, which makes the least direct gap 4.86 eV, as in HSE06. The band gap in HSE06 is 4.83 eV, and without phonons nothing is absorbed between the two.", "The transition across r²SCAN+rVV10's least direct gap, at a point near k = (0, 0.49, 0), is allowed: its Kane energy 2|p|²/m is 2.03 eV, as a mean over polarisations.", "Some polarisation reaches 1 per μm at 4.86 eV, and at 5.36 eV all of them do, a spread of 0.50 eV. The first polarisation lies at 27° from c and the last at 50° from c, 76° apart.", "Up to 12 eV, the mean ε₂, smoothed by 0.1 eV, has 5 peaks, of which the lowest in energy and the most prominent are 3.6 at 5.0 eV, 5.3 at 5.5 eV, 5.3 at 6.2 eV and 4.3 at 6.7 eV.", "The remaining notes are on the crystal's structure and ground state.", "Its volume ends 5% smaller than in the measured structure from which it began. The calculation leaves out thermal and zero-point expansion."]}, "run_times": {"this_property": ["HSE06 single point with band energies (44 atoms, 15 k-points, bands at 6 k-points): 57 s on 16 vCPUs (Intel Xeon).", "r²SCAN+rVV10 single point with independent-particle optics (44 atoms, 50 k-points, 202 bands, k·p interpolation between the k-points): 16 s on 16 vCPUs (AMD EPYC).", "r²SCAN+rVV10 single point with independent-particle optics (44 atoms, 50 k-points, 1 k-point for the optics, 67 empty bands): 48 s on 16 vCPUs (Intel Xeon).", "Together these used 32 vCPU-minutes."]}}